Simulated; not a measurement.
{"reaction": "[TiO(H₂O)₅]²⁺ + C₃H₄O₄ ⇌ [TiO(C₃H₄O₄)(H₂O)₄]²⁺ + H₂O", "what": "Exchange of hydroxide, oxide or water for C₃H₄O₄, to give Ti(IV) with 1 × malonate, at a net charge of +2", "ligand": {"name": "malonate", "as_a_neutral_molecule": "C₃H₄O₄", "SMILES_without_its_movable_protons,_and_with_its_donors_numbered": "[O-:1]C(=[O:2])CC([O-:3])=[O:4]"}, "about": "An equilibrium in water at 25 °C and infinite dilution, of the sort that decides what wet etches, cleans and polishes dissolve and keep in solution. A complex here has one central atom, and is given in its lowest form found, with whatever number of bound waters that has. Ions and ligands are crossed to fill series, so many of these species would really precipitate, polymerise or react further, or form too slowly to be seen, and none of that is considered.", "series": ["Exchange of hydroxide, oxide or water for C₃H₄O₄, to give M(IV) with 1 × malonate, at a net charge of +2", "Exchange of hydroxide, oxide or water for L, with a charge of 0, to give Ti(IV) with 1 × L, at a net charge of +2", "Exchange of hydroxide, oxide or water for C₃H₄O₄, to give Ti(IV) with n × malonate, at a net charge of +2", "Exchange of hydroxide, oxide or water for C₃H₄O₄, to give Ti(IV) with 1 × malonate, at a net charge of q"], "method": {"solvent": "There are two models of the water, both inside a continuum. The fuller one gives each solute 12 explicit outer waters, beyond any that are bound to its centre. The other has no outer waters. The continuum has no hydrogen bonds, and hydrates small or highly charged ions too weakly, so without outer waters a reaction that neutralises charge is often too favourable by many powers of ten.", "structures": "The learned potential OrbMol-v2, with a cheap continuum and corrections from DFT, searched the number of bound waters, the donors, the protons' places, the shape and the conformation. The lowest forms were then relaxed in B3LYP-D4 by PySCF, in C-PCM water with SMD's radii, with def2-SVP on H to F, def2-TZVP on heavier atoms (less the main groups' f functions), and diffuse functions on N, chalcogens and halogens. They were ranked by their free energy in ωB97M-V, the main method, less 8 kJ/mol for each bound water, which is our estimate of its gain from outer waters. The lowest was given outer waters, as were any close second and any likely form with one or two more bound waters, which may last only among outer ones. The lowest of those was then taken, by that method and the potential's vibrations, or by DFT's own where those were in doubt. It's used in every method. The model with no outer waters uses the form from which that cluster was begun, which needn't be its own lowest. Except under its clusters, a species is described below as it is with no outer waters.", "outer_waters": "The learned potential searched about 250 arrangements of the outer waters on that form, and B3LYP-D4 relaxed the whole of the likeliest cluster in which the solute keeps its protons and ligands. Its vibrations are from one-sided differences of DFT's forces, less the potential's estimate of their anharmonic error. A solute X has the chemical potential of X(H₂O)₁₂, less that of (H₂O)₁₂ at a twelfth of the liquid's concentration. One minimum so stands for the liquid's many arrangements. Bound waters may come off as it relaxes, which leaves more than 12 outer ones, and those further ones are subtracted at water's own chemical potential. The solute's conformation isn't searched again among the waters, so it may keep an inner hydrogen bond that they would really open. A free ligand, or an ion with only water's ligands, usually has the mean of two or three independent searches. Any CCSD(T) value with outer waters is ωB97M-V's, plus what CCSD(T) changes in the reaction without them, in which each proton is for this counted as H₃O⁺ less H₂O. There is none if a species has another form among the waters.", "free_energies": "All methods share the terms for nuclear motion: a rigid rotor with B3LYP-D4's unscaled harmonic vibrations, from differences of its forces, with Grimme's free-rotor entropy for modes under about 100 cm⁻¹. Small imaginary wavenumbers, which waters' nearly free turns often give, count as real. The terms include the spin's multiplicity and the symmetry number, which for a complex and its clusters is that of its donors on the nearest ideal polyhedron, halved if it's chiral and its ligand isn't. A linear complex has the whole molecule's, if that is larger. Other forms, conformers and orbital degeneracy aren't counted. Solutes are at 1 mol/L, and water is the pure liquid.", "stand_ins": "So it searched again, with a closed-shell element standing in for the centre, for the outer waters of [TiO(H₂O)₅]²⁺, and for the outer waters of [TiO(C₃H₄O₄)(H₂O)₄]²⁺. DFT relaxed both results with the real element, and the second was taken if it was clearly lower or a new form.", "open_forms": "Where one of the free ligand's lowest forms was closed by a hydrogen bond from an acidic OH, its open conformers were searched too, and the lowest was also given outer waters, unless it lay far higher.", "energies": "Final energies are single points by PySCF, in the def2-TZVPD basis with density fitting, in SMD's continuum of water at 25 °C, with SMD18's radii for Br and I and at least 2 Å for each metal. Elements past Kr have def2's scalar-relativistic core potentials, and there is no other relativity, no spin–orbit coupling and no counterpoise correction. The second continuum is C-PCM, with 1.2 times the van der Waals radii (1.32 Å for H, and at least 2.4 Å for metals) and no surface tensions. The values in a vacuum are on the same structures. There most ions with two or more negative charges don't bind their last electrons, which only the basis holds in. CCSD(T) is a composite estimate of its basis limit in a vacuum, with ωB97M-V's solvation energy added: Hartree–Fock in quadruple zeta, MP2's correlation extrapolated from triple and quadruple zeta (both by PySCF), and Psi4's DLPNO-CCSD(T) less its local MP2 in triple zeta, with its normal cut-offs, but for a tight one on pairs and looser ones on triples. The bases are jun-cc-pV(n+d)Z for H, B to F and Al to Cl, cc-pwCVnZ for the d block, and aug-cc-pwCVnZ less its highest diffuse shell for the heavier p block, with core potentials from Cu on. The d block's outer cores and the heavier p block's d shells are correlated, and other cores are frozen. On 14 small reactions of ours, the local approximation was 0.014 eV (0.6% of their mean size) from canonical CCSD(T) on average, and at most 0.04 eV (3%), and bound every complex a little too weakly. The local approximation can err more for a metal's oxo ions than for other species. On seven such reactions it was within 0.04 eV of canonical CCSD(T) for four, and off by 1.0, 2.2 and 2.3 powers of ten for the rest, the last being for HMnO₄'s pKa with no outer waters, which it puts at −2.0 against the canonical −4.3 (about 50% off).", "water": "With outer waters, a water molecule's chemical potential is the step from (H₂O)₁₂ to (H₂O)₁₃, by the means of about 16 searches of each. Without them, it's that of one molecule in the continuum, at 55.34 mol/L.", "properties": "Charges, spins and Wiberg's bond orders are of ωB97M-V's orbitals in SMD, in intrinsic atomic orbitals that are built on the free atoms' Hartree–Fock orbitals. The frontier levels are that calculation's too, where the lowest empty one is often a diffuse state, and the dipole is about the centre of mass.", "tests": "Of 464 species that were searched again with twice the starts, 13 came out over 14 kJ/mol lower with outer waters, which is 2.5 powers of ten in a constant, and 13 as much higher. The largest fall was 25 kJ/mol. Of 925 searches of outer waters on ions that had several, 1 ended over 25 kJ/mol above their middle one, or the lower of two. Such a stray is left out, but wouldn't be noticed in a complex with a ligand, which nearly always has only one. In 189 reactions with no outer waters, ωB97M-V/def2-QZVPPD was 2.9 kJ/mol from the main method on average (4.2% of their free energies' mean size). In 189 reactions with no outer waters, ωB97M-V by Psi4 was 0.9 kJ/mol from the main method on average (1.3% of their free energies' mean size).", "runs": "The runs below include those on rival forms, whose warnings needn't apply to the forms that are used."}, "results": [{"model": "with 12 outer waters", "equation": "[TiO(H₂O)₅]²⁺ + C₃H₄O₄ ⇌ [TiO(C₃H₄O₄)(H₂O)₄]²⁺ + H₂O", "known_error": "We found too few measured constants of this sort to check it. As a rough guide, this is the check of our binding constants. Against 553 binding constants that were measured, or follow from measured constants, ωB97M-V's values with 12 outer waters were 2.5 powers of ten off on average (50% of their mean size), with a mean error of +1.8.", "scatter": "Independent searches of one solute's outer waters scatter by about 6 kJ/mol, which here is a standard deviation of about 1.4 in the value.", "log₁₀ K of exchange": {"ωB97M-V": 1.0, "PBE0-D3(BJ)": 0.2, "r²SCAN-D4": 0.2}}, {"model": "with no outer waters", "equation": "[TiO(H₂O)₅]²⁺ + C₃H₄O₄ ⇌ [TiO(C₃H₄O₄)(H₂O)₄]²⁺ + H₂O", "known_error": "We found too few measured constants of this sort to check it. As a rough guide, this is the check of our binding constants. Against 553 binding constants that were measured, or follow from measured constants, ωB97M-V's values with no outer waters were 9.3 powers of ten off on average (185% of their mean size), with a mean error of +9.3.", "log₁₀ K of exchange": {"ωB97M-V": -2.3, "PBE0-D3(BJ)": -1.7, "r²SCAN-D4": -1.8, "LC-ωPBE-D3(BJ)": -2.2}, "in_another_continuum": {"ωB97M-V in C-PCM": -2.4}}], "free_energy's_parts_kJ_per_mol": {"ωB97M-V energy in a vacuum": -140.5, "ωB97M-V SMD solvation": 125.1, "B3LYP-D4 nuclear motion, with spin and symmetry": 28.8, "total with no outer waters": 13.3, "ωB97M-V change to the model with outer waters": -18.8, "total with 12 outer waters": -5.5}, "species": [{"species": "[TiO(H₂O)₅]²⁺", "spin": "singlet", "coordination_number": 6, "shape": "octahedral", "opposite_each_other": ["H₂O and H₂O", "H₂O and H₂O", "H₂O and O"], "bonds_to_the_centre": [{"donor": "O", "B3LYP-D4_lengths_Å": [1.616], "ωB97M-V_bond_orders": [2.12]}, {"donor": "H₂O", "B3LYP-D4_lengths_Å": [2.069, 2.074, 2.078, 2.078, 2.309], "ωB97M-V_bond_orders": [0.4, 0.4, 0.39, 0.39, 0.18]}], "ωB97M-V_charges_e": {"Ti": 1.46, "H₂O, on average": 0.22, "O": -0.54}, "most_positive_proton": {"on": "O", "ωB97M-V_charge_e": 0.457, "B3LYP-D4_bond_length_Å": 0.972}, "ωB97M-V_levels_eV": {"highest filled": -12.238, "lowest empty": -0.121}, "ωB97M-V_dipole_D": 10.23, "ωB97M-V_SMD_solvation_energy_kJ_per_mol": -983.9, "CCSD_T1_diagnostic": 0.0226, "B3LYP-D4_zero_point_energy_kJ_per_mol": 331.2, "symmetry_number": 4, "searched": {"relaxations by the learned potential": 264, "constitutions ranked by DFT": 16, "forms that DFT began to relax": 6}, "other_forms": [{"form": "[Ti(OH)₂(H₂O)₄]²⁺", "spin": "singlet", "shape": "octahedral", "donors": {"H₂O": 4, "OH": 2}, "free_energy_above_it_with_no_outer_waters_kJ_per_mol": {"ωB97M-V": 10.5, "PBE0-D3(BJ)": 5.5, "r²SCAN-D4": -2.2, "LC-ωPBE-D3(BJ)": 15.5}}, {"form": "[TiO(H₂O)₆]²⁺", "spin": "singlet", "shape": "pentagonal bipyramidal", "donors": {"O": 1, "H₂O": 6}, "free_energy_above_it_with_no_outer_waters_kJ_per_mol": {"ωB97M-V": 32.3, "PBE0-D3(BJ)": 35.7, "r²SCAN-D4": 27.1, "LC-ωPBE-D3(BJ)": 39.4}}], "forms_compared_with_outer_waters": {"about": "Each is from its own search, and as DFT left it. Their free energies are by ωB97M-V and the learned potential's vibrations, and are unsure by about 10 kJ/mol. ", "forms": [{"form": "[TiO(H₂O)₅]²⁺", "spin": "singlet", "shape": "octahedral", "donors": {"H₂O": 5, "O": 1}, "free_energy_kJ_per_mol": 0}, {"form": "[Ti(OH)₂(H₂O)₄]²⁺", "spin": "singlet", "shape": "octahedral", "donors": {"H₂O": 4, "OH": 2}, "free_energy_kJ_per_mol": 2}, {"form": "[TiO(H₂O)₆]²⁺", "spin": "singlet", "shape": "pentagonal bipyramidal", "donors": {"H₂O": 6, "O": 1}, "free_energy_kJ_per_mol": 41}]}, "its_clusters_with_outer_waters": [{"hydrogen_bonds_given_to_the_outer_waters": 9, "hydrogen_bonds_taken_from_them": 2, "ωB97M-V_charge_on_them_e": 0.73, "B3LYP-D4_bonds_to_the_centre_Å": {"O": [1.625], "H₂O": [2.032, 2.038, 2.077, 2.08, 2.508]}, "ωB97M-V_chemical_potential_less_that_with_no_outer_waters_kJ_per_mol": -43.9}, {"hydrogen_bonds_given_to_the_outer_waters": 10, "hydrogen_bonds_taken_from_them": 2, "ωB97M-V_charge_on_them_e": 0.79, "B3LYP-D4_bonds_to_the_centre_Å": {"O": [1.629], "H₂O": [2.034, 2.04, 2.065, 2.065, 2.54]}, "ωB97M-V_chemical_potential_less_that_with_no_outer_waters_kJ_per_mol": -38.7}]}, {"species": "C₃H₄O₄", "spin": "singlet", "the_ligands'_movable_protons_are_on": {"carboxyl O": 2}, "most_positive_proton": {"on": "O", "ωB97M-V_charge_e": 0.434, "B3LYP-D4_bond_length_Å": 0.977}, "ωB97M-V_most_negative_donor's_charge_e": -0.59, "ωB97M-V_levels_eV": {"highest filled": -10.992, "lowest empty": 0.852}, "ωB97M-V_dipole_D": 4.01, "ωB97M-V_SMD_solvation_energy_kJ_per_mol": -56.5, "CCSD_T1_diagnostic": 0.0157, "B3LYP-D4_zero_point_energy_kJ_per_mol": 200.4, "symmetry_number": 1, "searched": {"relaxations by the learned potential": 352, "constitutions ranked by DFT": 2, "forms that DFT began to relax": 8}, "other_forms": [{"form": "C₃H₄O₄", "spin": "singlet", "the_ligands'_movable_protons_are_on": {"carboxyl O": 2}, "conformation": "closed by a hydrogen bond from an acidic OH to another of its oxygens", "free_energy_above_it_with_no_outer_waters_kJ_per_mol": {"ωB97M-V": -3.6, "PBE0-D3(BJ)": -7.9, "r²SCAN-D4": -8.0, "LC-ωPBE-D3(BJ)": -5.3}}], "forms_compared_with_outer_waters": {"about": "Each is from its own search, and as DFT left it. Their free energies are by ωB97M-V and the learned potential's vibrations, and are unsure by about 10 kJ/mol. ", "forms": [{"form": "C₃H₄O₄", "spin": "singlet", "the_ligands'_movable_protons_are_on": {"carboxyl O": 2}, "free_energy_kJ_per_mol": 0}, {"form": "C₃H₄O₄", "spin": "singlet", "the_ligands'_movable_protons_are_on": {"carboxyl O": 2}, "conformation": "closed by a hydrogen bond from an acidic OH to another of its oxygens", "free_energy_kJ_per_mol": 7}]}, "its_clusters_with_outer_waters": [{"hydrogen_bonds_given_to_the_outer_waters": 2, "hydrogen_bonds_taken_from_them": 4, "ωB97M-V_charge_on_them_e": 0.11, "ωB97M-V_chemical_potential_less_that_with_no_outer_waters_kJ_per_mol": 4.6}, {"hydrogen_bonds_given_to_the_outer_waters": 2, "hydrogen_bonds_taken_from_them": 5, "ωB97M-V_charge_on_them_e": 0.05, "ωB97M-V_chemical_potential_less_that_with_no_outer_waters_kJ_per_mol": -3.6}, {"hydrogen_bonds_given_to_the_outer_waters": 2, "hydrogen_bonds_taken_from_them": 3, "ωB97M-V_charge_on_them_e": 0.13, "ωB97M-V_chemical_potential_less_that_with_no_outer_waters_kJ_per_mol": 4.9}]}, {"species": "[TiO(C₃H₄O₄)(H₂O)₄]²⁺", "spin": "singlet", "coordination_number": 6, "shape": "distorted octahedral", "opposite_each_other": ["H₂O and H₂O", "H₂O and H₂O", "O and carboxyl O of C₃H₄O₄"], "bonds_to_the_centre": [{"donor": "carboxyl O of C₃H₄O₄", "B3LYP-D4_lengths_Å": [2.364], "ωB97M-V_bond_orders": [0.16]}, {"donor": "O", "B3LYP-D4_lengths_Å": [1.611], "ωB97M-V_bond_orders": [2.13]}, {"donor": "H₂O", "B3LYP-D4_lengths_Å": [2.062, 2.074, 2.075, 2.094], "ωB97M-V_bond_orders": [0.42, 0.4, 0.39, 0.38]}], "ωB97M-V_charges_e": {"Ti": 1.45, "C₃H₄O₄": 0.22, "H₂O, on average": 0.21, "O": -0.53}, "the_ligands'_movable_protons_are_on": {"carboxyl O": 2}, "most_positive_proton": {"on": "O", "ωB97M-V_charge_e": 0.457, "B3LYP-D4_bond_length_Å": 0.972}, "ωB97M-V_levels_eV": {"highest filled": -11.566, "lowest empty": -0.136}, "ωB97M-V_dipole_D": 5.24, "ωB97M-V_SMD_solvation_energy_kJ_per_mol": -884.5, "CCSD_T1_diagnostic": 0.0208, "B3LYP-D4_zero_point_energy_kJ_per_mol": 476.2, "symmetry_number": 4, "searched": {"relaxations by the learned potential": 220, "constitutions ranked by DFT": 32, "forms that DFT began to relax": 9}, "other_forms": [{"form": "[Ti(C₃H₃O₄)(OH)(H₂O)₃]²⁺", "spin": "singlet", "shape": "octahedral", "donors": {"carboxyl O of C₃H₃O₄": 2, "H₂O": 3, "OH": 1}, "the_ligands'_movable_protons_are_on": {"carboxyl O": 1}, "free_energy_above_it_with_no_outer_waters_kJ_per_mol": {"ωB97M-V": 9.6, "PBE0-D3(BJ)": 3.9, "r²SCAN-D4": -1.8, "LC-ωPBE-D3(BJ)": 11.4}}], "B3LYP-D4_harmonic_wavenumbers_cm⁻¹": "50i 22i 31 60 67 82 96 119 138 139 142 172 188 193 196 201 220 232 256 267 272 330 350 389 397 412 422 445 495 516 549 595 620 623 636 682 696 723 766 926 959 963 996 1039 1163 1203 1222 1288 1381 1411 1446 1562 1570 1586 1616 1704 1742 3067 3170 3177 3667 3672 3673 3726 3730 3777 3781 3808 3809", "B3LYP-D4_atoms_Å": "Ti 0.000 0.000 0.000; O 2.362 0.026 0.075; C 3.425 -0.474 -0.264; O 4.286 0.143 -1.045; C 3.895 -1.856 0.132; C 3.311 -2.327 1.441; O 2.128 -2.604 1.600; O 4.200 -2.418 2.409; H 4.990 -1.884 0.150; H 3.543 -2.537 -0.662; O 0.387 0.272 -2.019; O 0.338 -2.017 -0.259; O -1.608 0.064 -0.079; O 0.274 -0.323 2.050; O 0.332 2.016 0.362; H 3.935 1.015 -1.319; H 3.778 -2.737 3.233; H 1.279 0.493 -2.339; H -0.256 0.708 -2.604; H -0.422 -2.622 -0.273; H 1.021 -2.393 0.367; H -0.508 -0.457 2.613; H 0.926 -1.007 2.299; H -0.332 2.691 0.143; H 1.212 2.418 0.267", "forms_compared_with_outer_waters": {"about": "Each is from its own search, and as DFT left it. Their free energies are by ωB97M-V and the learned potential's vibrations, and are unsure by about 10 kJ/mol. ", "forms": [{"form": "[TiO(C₃H₄O₄)(H₂O)₄]²⁺", "spin": "singlet", "shape": "octahedral", "donors": {"carboxyl O of C₃H₄O₄": 1, "H₂O": 4, "O": 1}, "the_ligands'_movable_protons_are_on": {"carboxyl O": 2}, "free_energy_kJ_per_mol": 0}, {"form": "[TiO(C₃H₄O₄)(H₂O)₅]²⁺", "spin": "singlet", "shape": "pentagonal bipyramidal", "donors": {"carboxyl O of C₃H₄O₄": 1, "H₂O": 5, "O": 1}, "the_ligands'_movable_protons_are_on": {"carboxyl O": 2}, "free_energy_kJ_per_mol": 30}]}, "its_clusters_with_outer_waters": [{"hydrogen_bonds_given_to_the_outer_waters": 8, "hydrogen_bonds_taken_from_them": 1, "ωB97M-V_charge_on_them_e": 0.85, "B3LYP-D4_bonds_to_the_centre_Å": {"carboxyl O of C₃H₄O₄": [2.509], "O": [1.623], "H₂O": [2.005, 2.032, 2.082, 2.103]}, "ωB97M-V_chemical_potential_less_that_with_no_outer_waters_kJ_per_mol": -67.2}], "the_first_cluster's_B3LYP-D4_atoms_Å": "Ti 0.000 0.000 0.000; O 2.366 -0.591 0.589; C 3.221 -1.352 0.142; O 4.097 -0.995 -0.760; C 3.332 -2.794 0.593; C 2.385 -3.017 1.749; O 1.180 -3.214 1.579; O 2.944 -2.920 2.924; H 4.372 -3.015 0.865; H 3.047 -3.433 -0.257; O 0.949 0.565 -1.706; O 0.081 -1.984 -0.627; O -1.539 0.341 -0.389; O -0.265 -0.803 1.926; O 0.522 1.720 0.889; H 3.920 -0.026 -1.040; H 2.259 -2.859 3.688; H 1.882 0.921 -1.651; H 0.435 1.097 -2.384; H -0.782 -2.372 -0.960; H 0.470 -2.616 0.023; H -1.143 -0.640 2.409; H 0.007 -1.732 2.062; H -0.106 2.305 1.441; H 1.468 2.011 1.028; O -0.492 1.891 -3.469; H -0.896 2.683 -3.079; H 0.018 2.222 -4.226; O -1.057 3.160 2.309; H -1.046 2.737 3.200; H -0.663 4.056 2.432; O 0.044 5.684 2.609; H 0.155 6.138 1.759; H 0.937 5.657 2.988; O 1.264 0.170 4.064; H 2.180 0.440 3.825; H 0.842 -0.069 3.211; O 3.838 0.760 3.152; H 4.157 -0.078 2.778; H 4.524 1.034 3.781; O 4.762 2.874 -3.239; H 4.352 3.734 -3.428; H 5.677 3.089 -2.997; O 1.376 -2.439 4.894; H 1.281 -1.470 4.702; H 0.479 -2.803 4.838; O -0.941 1.674 4.630; H -1.060 1.975 5.543; H -0.059 1.230 4.589; O -2.412 -0.164 3.227; H -2.008 0.488 3.850; H -2.780 -0.866 3.787; O 3.057 2.457 1.152; H 3.431 1.904 1.883; H 3.215 3.380 1.402; O 3.441 1.428 -1.364; H 3.408 1.914 -0.505; H 3.933 1.986 -2.019; O -2.201 -2.906 -1.573; H -2.319 -3.865 -1.480; H -2.954 -2.517 -1.099"}], "run_times": ["a search by a learned potential (OrbMol-v2, with a cheap continuum), with single points by B3LYP-D4 in C-PCM water in PySCF, 3 runs (3 to 20 atoms): 18 to 197 s each on 8 vCPUs (AMD EPYC, Intel Xeon).", "relaxation of the likeliest forms by B3LYP-D4 in C-PCM water, in PySCF, 2 runs (17 to 20 atoms): 244 to 337 s each on 8 vCPUs (AMD EPYC).", "a search by a learned potential (OrbMol-v2, with a cheap continuum), with single points and forces by B3LYP-D4 in C-PCM water in PySCF, 2 runs (11 to 20 atoms): 156 to 174 s each on 8 vCPUs (AMD EPYC, Intel Xeon).", "relaxation of the likeliest forms by B3LYP-D4 in C-PCM water, in PySCF, 3 runs (3 to 11 atoms): 17 to 144 s each on 4 vCPUs (AMD EPYC).", "vibrations by B3LYP-D4 in C-PCM water, in PySCF, 3 runs (3 to 11 atoms): 5 to 209 s each on 4 vCPUs (AMD EPYC).", "def2-TZVPD single points in PySCF, in four functionals in SMD water, and in ωB97M-V also in C-PCM and a vacuum, 12 runs (3 to 22 atoms): 11 to 1,217 s each on 4 vCPUs (AMD EPYC, Intel Xeon).", "vibrations by B3LYP-D4 in C-PCM water, in PySCF, 6 runs (17 to 25 atoms): 204 to 855 s each on 16 vCPUs (AMD EPYC).", "a search for forms with more bound waters by a learned potential (OrbMol-v2, with a cheap continuum), with single points by B3LYP-D4 in C-PCM water in PySCF, 2 runs (20 to 28 atoms): 55 to 122 s each on 8 vCPUs (AMD EPYC).", "a search of outer waters by a learned potential (OrbMol-v2, with a cheap continuum), 14 runs (47 to 64 atoms): 679 to 1,648 s each on 32 vCPUs (AMD EPYC, Intel Xeon).", "relaxation with outer waters by B3LYP-D4 in C-PCM water, in PySCF, 18 runs (47 to 56 atoms): 398 to 1,693 s each on 16 vCPUs (AMD EPYC, Intel Xeon).", "a search of outer waters by a learned potential (OrbMol-v2, with a cheap continuum), with a closed-shell stand-in for the centre, 8 runs (53 to 64 atoms): 1,383 to 2,131 s each on 32 vCPUs (AMD EPYC, Intel Xeon).", "def2-TZVPD single points in PySCF, in three functionals in SMD water, 12 runs (47 to 56 atoms): 655 to 1,744 s each on 16 vCPUs (AMD EPYC, Intel Xeon).", "vibrations with outer waters by B3LYP-D4 in C-PCM water, in PySCF, 10 runs (47 to 61 atoms): 1,602 to 5,899 s each on 32 vCPUs (AMD EPYC, Intel Xeon).", "a search by a learned potential (OrbMol-v2, with a cheap continuum), with single points and forces by B3LYP-D4 in C-PCM water in PySCF (28 atoms): 790 s on 16 vCPUs (AMD EPYC).", "relaxation of the likeliest forms by B3LYP-D4 in C-PCM water, in PySCF (28 atoms): 846 s on 16 vCPUs (AMD EPYC).", "def2-TZVPD single points in PySCF, in four functionals in SMD water, and in ωB97M-V also in C-PCM and a vacuum, 3 runs (25 to 28 atoms): 832 to 1,322 s each on 8 vCPUs (AMD EPYC, Intel Xeon).", "relaxation with outer waters by B3LYP-D4 in C-PCM water, in PySCF, 4 runs (61 to 64 atoms): 1,315 to 2,689 s each on 32 vCPUs (AMD EPYC).", "def2-TZVPD single points in PySCF, in three functionals in SMD water, 2 runs (61 to 64 atoms): 1,236 to 2,053 s each on 32 vCPUs (AMD EPYC)."]}